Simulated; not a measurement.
{"formula": "K2PuAl2Sb4", "space_group": "C2/m", "property": "electric field gradients and quadrupole couplings", "method": {"name": "r²SCAN+rVV10", "program": "dft", "known_error": "In our tests on 74 crystals, none a known magnet or with a U, 83 quadrupole couplings lay typically 10% from the measured ones, but small ones can be far off, and in four salts with nearly degenerate d orbitals Fe's Mössbauer splittings were mostly 1.6 to 3 times too large."}, "notes": ["The gradients are for atoms at rest. Vzz is the tensor's principal value of largest size. A coupling is the size of eQVzz/h, for the isotope's tabulated quadrupole moment Q (Stone, IAEA, INDC(NDS)-0833, 2021). A site's number counts its element's sites in the structure's order.", "Spin–orbit coupling is left out, which can move the gradients at and beside Pu and Sb. In our tests it moved some heavy elements' by next to nothing, and Bi's in Bi₂Se₃ by over half.", "The gradients are those of the magnetic state, whose order, uneven filling of the orbitals or slight distortion can give a site a gradient or an asymmetry that the structure's symmetry forbids. Where it makes a site's atoms differ, the largest is given. An NQR line leaves out the hyperfine field of that order, which would split it.", "The remaining notes are on the crystal's structure and ground state.", "A partly filled 5f shell has several states in r²SCAN, and a calculation can end in one that is up to 0.1 eV per atom above the lowest, with another gap and another ranking of the magnetic orders.", "The ground state's two gaps alone don't show whether spin–orbit coupling has inverted the bands.", "r²SCAN+rVV10 can choose the wrong magnetic order, or give one to a crystal that really has none."], "caution": "Some of these results are doubtful; see the notes after them.", "values": {"sites": {"K": {"Vzz_1e21_V_per_m2": 0.39, "asymmetry": 0.81, "isotope": "39K", "quadrupole_coupling_size_MHz": 0.568, "highest_NQR_line_MHz": 0.314}, "Pu": {"Vzz_1e21_V_per_m2": null}, "Al": {"Vzz_1e21_V_per_m2": -0.81, "asymmetry": 0.15, "isotope": "27Al", "quadrupole_coupling_size_MHz": 2.89, "highest_NQR_line_MHz": 0.862}, "Sb1": {"Vzz_1e21_V_per_m2": -11.0, "asymmetry": 0.65, "Vzz_axis": "at 60° to its shortest bond (to Al)", "isotope": "121Sb", "quadrupole_coupling_size_MHz": 144, "highest_NQR_line_MHz": 40.5}, "Sb2": {"Vzz_1e21_V_per_m2": 14.7, "asymmetry": 0.51, "Vzz_axis": "towards a neighbouring Al", "isotope": "121Sb", "quadrupole_coupling_size_MHz": 193, "highest_NQR_line_MHz": 55.3}}}, "structure": {"cell": {"a": 16.384, "b": 4.361, "c": 8.379, "beta": 108.39}, "sites": [["K", "4i", 0.1307, 0, 0.5538], ["Pu", "2a", 0, 0, 0], ["Al", "4i", 0.3292, 0, 0.0235], ["Sb", "4i", 0.2055, 0, 0.1851], ["Sb", "4i", 0.4853, 0, 0.2494]], "relaxed_in": "r²SCAN+rVV10", "starting_structure": "a calculated one from the Alexandria database"}, "ground_state": {"method": "r²SCAN+rVV10", "program": "dft", "energy_above_hull_meV_per_atom": 42, "magnetic_order": "antiferromagnetic"}, "notes_on_the_results": {"notes": ["In 10²¹ V/m², Vzz comes out as +25.7 (asymmetry 0.68) at Pu. That isn't given as a value, since the f shell may be partly filled, and this calculation can't be relied on for which of its orbitals are filled.", "By Löwdin's projections, Sb1's p orbital along the axis of Vzz holds 1.38 electrons, and the two across it 1.21 each on average; Sb2's p orbital along the axis of Vzz holds 1.15 electrons, and the two across it 1.31 each on average. These counts move charge from anions to cations, so they compare only between sites with like neighbours, and to about 0.03 electron. In our tests an imbalance of under 0.2 electron followed the gradient poorly.", "Where the asymmetry is near 1, Vzz's sign and axis say little.", "The remaining notes are on the crystal's structure and ground state.", "The ground state's moments on plutonium are the spins alone, without the orbital moments that spin–orbit coupling brings. The real moments on plutonium, and their order, may be quite different, or they may vanish.", "In r²SCAN+rVV10, a gap as narrow as this crystal's is often half the real one, or less."]}, "run_times": {"this_property": ["r²SCAN+rVV10 single point with electric field gradients (18 atoms, 80 k-points, spin-polarised): 16 min on 16 vCPUs (Intel Xeon).", "r²SCAN+rVV10 single point (18 atoms, 80 k-points, spin-polarised): 6.0 min on 16 vCPUs (AMD EPYC).", "Together these used 5.9 vCPU-hours."]}}